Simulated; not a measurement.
{"formula": "Sr3MgBr8", "space_group": "C222", "property": "orbital make-up of the electronic states", "method": {"name": "r²SCAN+rVV10, with Löwdin's projections of the states", "program": "our DFT code", "known_error": "In our tests on 61 crystals, our DFT code and VASP agreed within 0.05 eV on a centre and 1 point on a share nine times in ten, but another choice of orbitals often changes a share by 10 to 60% of itself, and typically moves a centre by 0.1 eV, or by 0.3 for an early metal's d and 0.7 for a metal's p."}, "notes": ["Our DFT code projects the states on free atoms' orbitals, made orthogonal by Löwdin's method, and our own script averages over energy, so counts and shares are approximate.", "A shell's centre is the mean energy of the middle 80% of its filled states, over all its element's atoms, and its marks are the means around their 10% and 90% points. Its count includes its share of the bonds, so a formally empty shell has one too.", "Energies are from the valence-band top, and states are counted down to −17 eV. A shell may have gaps between its marks, so its centre is a mean and needn't be a level. Weight in a distant band can pull a mark far out, and the centre too.", "The shares of the highest filled and the lowest empty state are means over any states that are degenerate with them. Those within 0.3 eV can differ, since a flatter band nearby can outweigh that state.", "The empty d shell of Sr is projected on for the shares, and not for the counts.", "The d shell of Sr is wide enough to take in part of the neighbours' states, so its weight in the filled states can be too high.", "These states are calculated without spin–orbit coupling, which would split Br 4p.", "The remaining notes are on the crystal's structure and ground state.", "The gap of a halide in r²SCAN+rVV10 is typically 25 to 35% too narrow, by our tests."], "caution": "Some of these results are doubtful; see the notes after them.", "values": {"filled_shells": {"Br 4p": {"electrons_per_atom": 5.8, "centre_eV": -1.01, "lower_mark_eV": -2.0, "upper_mark_eV": -0.3}}, "shares_within_0.3_eV_of_the_valence_band_top_percent": {"Br 4p": 98, "Sr 4d": 1, "the rest": 1}, "shares_within_0.3_eV_of_the_conduction_band_bottom_percent": {"Sr 4d": 21, "Br 4p": 3, "the rest": 76}, "shares_of_the_highest_filled_state_percent": {"Br 4p": 99, "Sr 4d": 1}, "shares_of_the_lowest_empty_state_percent": {"Sr 4d": 15, "Br 4p": 1, "the rest": 84}}, "structure": {"cell": {"a": 8.418, "b": 12.415, "c": 8.513}, "sites": [["Sr", "2a", 0, 0, 0], ["Sr", "4k", 0.25, 0.25, 0.7437], ["Mg", "2d", 0, 0, 0.5], ["Br", "4g", 0, 0.2442, 0], ["Br", "4h", 0, 0.2151, 0.5], ["Br", "8l", 0.2309, 0.0051, 0.725]], "relaxed_in": "r²SCAN+rVV10", "starting_structure": "a calculated one from the Alexandria database"}, "ground_state": {"method": "r²SCAN+rVV10", "program": "our DFT code", "energy_above_hull_meV_per_atom": 84, "magnetic_order": "none"}, "notes_on_the_results": {"notes": ["The rest of the states lies in shells that aren't named, such as most elements' outer s, or in no orbital, as between the atoms. At the conduction-band bottom it is so large that the named shells are a poor description. Most metals' empty p shells aren't projected on, so their neighbours' counts and shares take in part of that weight."]}, "run_times": {"this_property": ["Our DFT code, r²SCAN+rVV10 single point with density of states, 2 runs (12 atoms, 48 k-points, 448-point k-mesh for the density of states): 63 to 68 s each on 16 vCPUs (Intel Xeon).", "Of these, the runs added for the analysis of the shells (methods run: r²SCAN+rVV10) used 17 vCPU-minutes.", "Of these, the runs added for the analysis of the band edges (methods run: r²SCAN+rVV10) used 18 vCPU-minutes.", "A calculation may also rest on runs that weren't added for it."]}}